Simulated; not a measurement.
{"formula": "La2IrGa12", "space_group": "P4/nbm", "property": "orbital make-up of the electronic states", "method": {"name": "r²SCAN, with Löwdin's projections of the states", "program": "our DFT code", "known_error": "In our tests on 61 crystals, our DFT code and VASP agreed within 0.05 eV on a centre and 1 point on a share nine times in ten, but another choice of orbitals often changes a share by 10 to 60% of itself, and typically moves a centre by 0.1 eV, or by 0.3 for an early metal's d and 0.7 for a metal's p."}, "notes": ["Our DFT code projects the states on free atoms' orbitals, made orthogonal by Löwdin's method, and our own script averages over energy, so counts and shares are approximate.", "A shell's centre is the mean energy of the middle 80% of its filled states, over all its element's atoms, and its marks are the means around their 10% and 90% points. Its count includes its share of the bonds, so a formally empty shell has one too.", "Energies are from the Fermi level, and states are counted down to −12 eV, or −17 for La 5d, Ga 4s and Ga 4p. A shell may have gaps between its marks, so its centre is a mean and needn't be a level. Weight in a distant band can pull a mark far out, and the centre too.", "Densities of states are of both spins, and are converged to about 5%, except beside narrow peaks and in dips. Those at the Fermi level are averaged over about 0.1 eV, so beside a steep edge they take in its tail.", "The rest of the states lies in shells that aren't named, such as most elements' outer s, or in no orbital, as between the atoms. Most metals' empty p shells aren't projected on, so their neighbours' counts and shares take in part of that weight.", "The d shell of La is wide enough to take in part of the neighbours' states, so its weight in the filled states and at the Fermi level can be too high.", "The f shell of La is empty in the free atom, so its count is mixed in from other states, and its weight in the filled states and at the Fermi level depends much on the projection.", "These states are calculated without spin–orbit coupling, which would split Ir 5d."], "values": {"filled_shells": {"La 5d": {"electrons_per_atom": 2.2, "centre_eV": -2.65, "lower_mark_eV": -7.4, "upper_mark_eV": -0.6}, "La 4f": {"electrons_per_atom": 0.2, "centre_eV": -1.54, "lower_mark_eV": -4.9, "upper_mark_eV": -0.2}, "Ir 5d": {"electrons_per_atom": 8.1, "centre_eV": -2.94, "lower_mark_eV": -5.2, "upper_mark_eV": -1.2}, "Ga 4s": {"electrons_per_atom": 1.0, "centre_eV": -6.58, "lower_mark_eV": -9.8, "upper_mark_eV": -2.4}, "Ga 4p": {"electrons_per_atom": 2.0, "centre_eV": -3.54, "lower_mark_eV": -8.3, "upper_mark_eV": -0.8}}, "states_at_the_fermi_level_per_eV_per_atom": 0.2, "mean_states_per_eV_per_atom_in_ranges_from_the_fermi_level": {"−1.5 to 0 eV": 0.41, "−0.3 to 0 eV": 0.25, "0 to 0.3 eV": 0.24, "0 to 1.5 eV": 0.33}, "shares_at_the_fermi_level_percent": {"Ga 4p": 58, "La 5d": 16, "Ga 4s": 11, "Ir 5d": 7, "La 4f": 6, "the rest": 3}, "states_at_the_fermi_level_per_eV_per_atom_of_its_element": {"La 5d": 0.24, "La 4f": 0.087, "Ir 5d": 0.2, "Ga 4s": 0.028, "Ga 4p": 0.15}}, "structure": {"origin_choice": 2, "cell": {"a": 6.11, "c": 15.724}, "sites": [["La", "4h", 0.75, 0.25, 0.2416], ["Ir", "2c", 0.75, 0.25, 0], ["Ga", "4g", 0.25, 0.25, 0.1838], ["Ga", "4g", 0.25, 0.25, 0.3404], ["Ga", "8m", -0.0001, 1.0001, 0.0853], ["Ga", "8m", 0.0498, 0.9502, 0.4263]], "relaxed_in": "r²SCAN", "starting_structure": "a calculated one from the Alexandria database"}, "ground_state": {"method": "r²SCAN", "program": "our DFT code", "energy_above_hull_meV_per_atom": 4, "magnetic_order": "none"}, "notes_on_the_results": {"notes": ["Within 1.5 eV of the Fermi level the density of states, per eV and atom and averaged over about 0.1 eV, is highest (0.64) at the lower end of that range. Within 1.5 eV of the Fermi level it is lowest (0.20) at the Fermi level."]}, "run_times": {"this_property": ["Our DFT code, r²SCAN single point with density of states (30 atoms, 108 k-points, 605-point k-mesh for the density of states): 90 s on 16 vCPUs (Intel Xeon)."]}}